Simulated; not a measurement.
{"property": "segregation of a dopant, solute or vacancy to a planar fault", "host": "Ti", "host_structure": "hcp", "fault": "I2 stacking fault on (0 0 0 1)", "guest": "Se on a site of Ti", "series": ["Guests on sites of Ti at the I2 stacking fault on (0 0 0 1) in hcp Ti"], "definition": "A segregation energy is that of the cell with the guest at a site, less that with it at the reference, 10.5 Å from the fault's middle. A negative one means that the fault binds the guest.", "method": "r²SCAN, with plane waves and PAW, in a fixed periodic cell of 120 sites, in which the faults lie 23 Å apart and the guest 10.2 Å from its images. The learned potential PET-MAD, which knows no charge, relaxed 15 starts, with the guest or its neighbours pushed off each site. r²SCAN relaxed every atom, from each ideal site, keeping each start's symmetry. The plane waves faded out smoothly about a cutoff of 450 eV, with Gaussian smearing of 0.2 eV, and energies are taken to zero width. It was relaxed on 3×3×1 k-points, and its energy is on 6×6×2. The DFT code's search for lower electronic states ran on each final structure, on the coarser mesh, and included magnetic ones. PBEsol and RPBE repeated the main sites as single points on r²SCAN's structures, at 330 and 330 eV. The structures were scaled by 0.989 for PBEsol and 1.011 for RPBE, which brings the pure host to that functional's own volume. There is no spin–orbit coupling, and no vibration or temperature. Neighbours are listed out to 3.51 Å, or to 1.22 times the nearest one's distance if that is more.", "known_errors": "No segregation energy has been checked directly. The changes that they imply in an intrinsic fault's energy missed their check against four measured alloys of Cu and Ag, with 5 to 10% of solute: all fell, as measured, but the median error was 75% (8 mJ/m²), and the three of Cu fell too far. Wider or longer cells, or denser k-meshes, moved the energies of ten substitutional solutes in nonmagnetic elemental metals by 0.005 eV (5%) on average, and at most by 0.02. Larger cells weren't tried in compounds. A search with three times the starts and no symmetry changed one of 13 cases drawn at random, none of them an interstitial, by over 0.01 eV. That was Ni in TiN, by 0.06, which can leave its site in several directions. A metal's expansion is an estimate, corrected by the finer mesh's stress and a guessed stiffness, and can differ by 0.05 Å from its relaxed structure's.", "doubts": ["Some of these results are doubtful; see the notes after them."], "segregation_energy_on_the_site_nearest_the_fault's_middle_eV": {"r2SCAN": -0.482, "PBEsol": -0.454, "RPBE": -0.432}, "agreement": "The methods agree on the sign. They span 0.05, or 11% of their mean size.", "sites": [{"height_ang": -1.17, "segregation_energy_eV": {"r2SCAN": -0.482, "PBEsol": -0.454, "RPBE": -0.432}, "r2SCAN": {"without_the_guest": {"stacking": "cubic", "neighbours_ang": "3 Ti at 2.888, 3 Ti at 2.895, 6 Ti at 2.936"}, "neighbours_ang": "3 Ti at 2.844, 3 Ti at 2.889, 6 Ti at 2.906", "move_off_the_site_ang": 0.04, "moment_muB": -0.0, "segregation_on_the_coarser_mesh_eV": -0.466}}, {"height_ang": -3.51, "segregation_energy_eV": {"r2SCAN": -0.291, "PBEsol": -0.226, "RPBE": -0.244}, "r2SCAN": {"without_the_guest": {"stacking": "hexagonal", "neighbours_ang": "3 Ti at 2.883, 3 Ti at 2.888, 6 Ti at 2.936"}, "neighbours_ang": "3 Ti at 2.833, 3 Ti at 2.885, 6 Ti at 2.938", "move_off_the_site_ang": 0.04, "segregation_on_the_coarser_mesh_eV": -0.283}}, {"height_ang": -5.84, "segregation_energy_eV": {"r2SCAN": -0.077}, "r2SCAN": {"without_the_guest": {"stacking": "hexagonal", "neighbours_ang": "3 Ti at 2.868, 3 Ti at 2.883, 6 Ti at 2.936"}, "neighbours_ang": "3 Ti at 2.854, 3 Ti at 2.860, 6 Ti at 2.907", "move_off_the_site_ang": 0.01, "segregation_on_the_coarser_mesh_eV": -0.08}}, {"height_ang": -8.16, "segregation_energy_eV": {"r2SCAN": 0.027}, "r2SCAN": {"without_the_guest": {"stacking": "hexagonal", "neighbours_ang": "3 Ti at 2.868, 3 Ti at 2.876, 6 Ti at 2.936"}, "neighbours_ang": "5 Ti at 2.853, 1 Ti at 2.857, 6 Ti at 2.904", "move_off_the_site_ang": 0.0, "segregation_on_the_coarser_mesh_eV": 0.026}}, {"height_ang": -10.48, "role": "the reference", "stands_at_eV": 0.0, "r2SCAN": {"without_the_guest": {"stacking": "hexagonal", "neighbours_ang": "3 Ti at 2.871, 3 Ti at 2.876, 6 Ti at 2.936"}, "neighbours_ang": "6 Ti at 2.855, 6 Ti at 2.903", "move_off_the_site_ang": 0.0}}], "change_in_the_fault's_energy_for_each_percent_of_those_sites_mJ_per_m2": {"about": "It's an estimate for dilute guests spread at random, with no segregation. One part sums the energies on the 6 atomic planes of Ti nearest the fault, and is uncertain by about 3.5, from the reference alone. The other is from the fault's own stress, as each per cent changes the lattice by −0.092%, taken as alike along all axes.", "r2SCAN": -37.2, "its_parts": {"from_the_sites": -36.5, "from_the_lattice": -0.7}}, "relaxation_volume_at_the_reference_from_the_cell's_pressure_r2SCAN_ang3": -4.8, "clean_fault_r2SCAN": {"energy_mJ_per_m2": 343, "expansion_along_the_normal_ang": 0.08, "volume_for_each_site_ang3": 17.38}, "perfect_crystal_r2SCAN": {"space_group": "P6_3/mmc (194)", "unstrained_cell_to_which_the_indices_refer": {"a_ang": 2.936, "b_ang": 2.936, "c_ang": 4.639, "alpha": 90.0, "beta": 90.0, "gamma": 120.0}, "bulk_modulus_at_fixed_shape_and_sites_GPa": 117}, "structures_r2SCAN": {"about": "The atoms are those nearest the guest, in Å from it, with z along the fault's normal.", "cell_ang": [[8.808, -5.085, 0.0], [0.0, 10.17, 0.0], [-1.468, -0.848, 23.278]], "at_a_height_of_-1.17_ang": ["Se 0.000 0.000 0.000", "Ti 0.001 -1.683 2.291", "Ti -1.457 0.843 2.291", "Ti 1.461 0.844 2.293", "Ti 1.432 -0.828 -2.367", "Ti -0.002 1.654 -2.367", "Ti -1.435 -0.828 -2.368", "Ti 1.455 2.512 -0.052", "Ti 2.903 0.004 -0.052", "Ti -1.448 -2.517 -0.052", "Ti -2.904 0.005 -0.052", "Ti 1.449 -2.521 -0.053", "Ti -1.459 2.516 -0.053", "Ti -3.002 -1.733 2.354", "Ti 3.006 -1.733 2.353", "Ti 0.002 3.470 2.353", "Ti 2.992 1.728 -2.407", "Ti -0.001 -3.455 -2.407", "Ti -2.993 1.727 -2.407", "Ti 0.000 0.000 -4.698", "Ti -1.462 -0.844 4.615", "Ti 1.466 -0.845 4.613", "Ti 0.001 1.692 4.613", "Ti -1.480 -4.197 2.300", "Ti 1.484 -4.197 2.300", "Ti -4.375 0.817 2.300", "Ti -2.892 3.383 2.300", "Ti 4.378 -0.848 -2.373", "Ti 1.455 4.215 -2.373", "Ti 2.922 -3.370 -2.374"], "at_the_reference": ["Se 0.000 0.000 0.000", "Ti 1.440 -0.832 2.320", "Ti 1.438 -0.830 -2.321", "Ti -0.001 1.663 2.320", "Ti 0.000 1.661 -2.321", "Ti -1.438 -0.830 -2.322", "Ti -1.441 -0.832 2.323", "Ti -1.414 -2.533 -0.003", "Ti -2.901 0.042 -0.003", "Ti 1.489 2.493 -0.003", "Ti 2.904 0.043 -0.003", "Ti 1.417 -2.536 -0.003", "Ti -1.488 2.495 -0.003", "Ti 0.000 -3.453 -2.342", "Ti -2.991 1.727 -2.342", "Ti 0.000 -3.454 2.342", "Ti -2.991 1.727 2.342", "Ti 2.992 1.727 2.343", "Ti 2.992 1.727 -2.342", "Ti 0.000 0.000 4.626", "Ti 0.001 0.001 -4.638", "Ti -4.365 -0.827 2.309", "Ti -2.899 -3.367 2.309", "Ti 2.899 -3.367 2.310", "Ti 2.898 -3.366 -2.311", "Ti 4.365 -0.827 -2.310", "Ti -1.466 4.194 2.310", "Ti -1.466 4.193 -2.311", "Ti 1.466 4.193 -2.310", "Ti -4.383 -2.530 -0.004"]}, "notes_on_the_results": {"doubts": ["The two farthest sites differ by 0.027 eV, or 6% of the largest energy near the fault, so the reference is that uncertain.", "r²SCAN gave the host's atoms moments of up to 0.22 μB, though it isn't a magnet. It tends to overstate metals' magnetism."]}, "run_times": ["r²SCAN relaxation of the perfect crystal, in the DFT code (2 atoms): 17 s on 8 vCPUs (AMD EPYC).", "r²SCAN relaxation of a fault, with single points of it and of the perfect crystal, in the DFT code (10 atoms): 127 s on 16 vCPUs (AMD EPYC).", "a search of a guest's sites and forms on the learned potential PET-MAD (120 atoms): 38 s on 16 vCPUs (AMD EPYC).", "r²SCAN runs of the wide cell without a guest, in the DFT code, 2 runs (120 atoms): 105 to 194 s each on 16 vCPUs (AMD EPYC, AMD EPYC 9755).", "r²SCAN relaxation and single point of a guest at one site, in the DFT code, 5 runs (120 atoms): 946 to 5,197 s each on 32 vCPUs (AMD EPYC, AMD EPYC 9755).", "PBEsol search for the perfect crystal's volume, in the DFT code (2 atoms): 5 s on 8 vCPUs (AMD EPYC).", "PBEsol single points on r²SCAN's structures, in the DFT code, 2 runs (120 atoms): 494 to 781 s each on 16 vCPUs (AMD EPYC 9755, Intel Xeon 6975P-C).", "PBEsol single points on r²SCAN's structures, in the DFT code (120 atoms): 28 s on one H100.", "RPBE search for the perfect crystal's volume, in the DFT code (2 atoms): 7 s on 8 vCPUs (AMD EPYC).", "RPBE single points on r²SCAN's structures, in the DFT code, 2 runs (120 atoms): 716 to 763 s each on 16 vCPUs (AMD EPYC 9755).", "RPBE single points on r²SCAN's structures, in the DFT code (120 atoms): 33 s on one H100."]}